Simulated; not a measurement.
{"material": "amorphous Zr₀.₈La₀.₂O₁.₃₈N₀.₃₅ on GaN", "family": "amorphous insulators on GaN and silicon carbide", "design": {"channel": "GaN", "host": "Zr", "guest": "La", "share": 0.2, "nitrogen": 0.2}, "what": "one periodic stack of amorphous Zr₀.₈La₀.₂O₁.₃₈N₀.₃₅ and GaN(0001), with two interfaces", "formula": "Ga120La8Zr32H18N136O61", "method": "Quenched from the melt with the learned potential PET-MAD, and partly relaxed in r²SCAN with the channel's inner planes held. The barriers use this stack's line-up, HSE06 edges for the channel, and dielectric-dependent PBE0 edges for the vibrating glass. The channel is two mirrored halves, whose backs are capped with hydrogen and face each other across a gap.", "check_against_measurements": {"summary": "Barriers for holes were compared with 18 photoemission values from three groups, mostly of simple oxides on GaN. A change of insulator within one group's values was 0.63 eV off, against 1.03 eV for predicting no change, but among the metal oxides alone it was hardly better than predicting no change. Barriers for electrons failed the same check (1.6 eV off, no better than no change), and oxynitrides, the interface's own dipole and the other properties are unchecked.", "properties": {"barrier for holes": {"bar": "missed, with an error in a change of 0.63 eV, where 0.5 was allowed and predicting no change gives 1.03", "least_change_taken_as_resolved": "0.65 eV"}}, "failed": {"barrier for electrons": "an error in a change of 1.63 eV, against a bar of 0.50 and 1.60 for predicting no change"}}, "known_limit": "Against 12 measured cases on GaN and SiC, ten of this method's conduction edges were within about 0.8 eV, as often high as low. MgO's was about 3 eV too low, and that of an oxide of Al and Ti 1.5 eV too high. So a change in the barrier for electrons between insulators was no better than predicting none.", "caveats": ["By our own rule, a cell is partly crystallised if its cations' strongest Bragg peak is over half a perfect crystal's. Glassy ones have 0.15 to 0.4 of it, and some lie between.", "The hybrid's gaps of these glasses can miss those of real films by about 2 eV either way. Silica's is 9.9 eV against a measured 8.9 (Afanas'ev and Stesmans, 2000), and MgO's barriers on GaN are 2.3 eV for holes and 0.1 for electrons, against a measured 1.2 and 2.8 (Supardan and colleagues, 2019)."], "against_photoemission": "This very pair wasn't compared. In the check's ZrO₂ on GaN, the insulator's conduction edge over the channel's valence edge is 0.32 eV below one group's measured value, and the barrier for holes is 0.75 eV above one group's measured value. Nitrogen moves the valence edge, and this design may miss by another amount.", "quench_ps": 13.8, "partly_crystallised": false, "strongest_bragg_peak_of_the_cations": 0.377, "barriers_ev": {"electrons": 1.389, "holes": -0.419}, "r2scan_gap_at_one_k_point_ev": 1.035, "largest_force_left_ev_angstrom": 0.09, "structure_from_learned_potential": {"lattice_angstrom": [[9.567, 5.524, 0.0], [-9.567, 5.524, 0.0], [0.0, 0.0, 47.009]], "sites_fractional": [["Ga", 0.006, 0.5058, 0.6002], ["Ga", 0.1625, 0.8342, 0.5961], ["Ga", 0.0032, 0.0073, 0.5947], ["Ga", 0.1713, 0.3358, 0.5995], ["Ga", 0.3386, 0.6704, 0.5979], ["Ga", 0.3341, 0.169, 0.5951], ["Ga", 0.5009, 0.4991, 0.5977], ["Ga", 0.6707, 0.8356, 0.5967], ["Ga", 0.501, 0.0049, 0.5967], ["Ga", 0.669, 0.3384, 0.5941], ["Ga", 0.8332, 0.6669, 0.594], ["Ga", 0.8377, 0.1712, 0.5975], ["N", 0.1698, 0.6703, 0.5841], ["N", 0.3318, 0.0002, 0.5829], ["N", 0.1692, 0.1724, 0.5827], ["N", 0.3349, 0.5007, 0.5845], ["N", 0.5035, 0.8381, 0.5834], ["N", 0.5004, 0.3347, 0.5822], ["N", 0.6645, 0.6661, 0.583], ["N", 0.8349, 0.005, 0.5831], ["N", 0.6712, 0.1701, 0.5833], ["N", 0.8409, 0.503, 0.5829], ["N", 0.9986, 0.8374, 0.5824], ["N", 0.0053, 0.3381, 0.5854], ["Ga", 0.1669, 0.6666, 0.5423], ["Ga", 0.3332, 0.9997, 0.5414], ["Ga", 0.1672, 0.1682, 0.5413], ["Ga", 0.3332, 0.4998, 0.5424], ["Ga", 0.5001, 0.8336, 0.5419], ["Ga", 0.4999, 0.3339, 0.541], ["Ga", 0.6655, 0.6663, 0.5414], ["Ga", 0.833, 0.0007, 0.5414], ["Ga", 0.6674, 0.1665, 0.5415], ["Ga", 0.8356, 0.5004, 0.5414], ["Ga", 0.0003, 0.8341, 0.5409], ["Ga", 0.0013, 0.3346, 0.5427], ["N", 0.0, 0.5, 0.528], ["N", 0.1667, 0.8333, 0.528], ["N", 0.0, 0.0, 0.528], ["N", 0.1667, 0.3333, 0.528], ["N", 0.3333, 0.6667, 0.528], ["N", 0.3333, 0.1667, 0.528], ["N", 0.5, 0.5, 0.528], ["N", 0.6667, 0.8333, 0.528], ["N", 0.5, 0.0, 0.528], ["N", 0.6667, 0.3333, 0.528], ["N", 0.8333, 0.6667, 0.528], ["N", 0.8333, 0.1667, 0.528], ["Ga", 0.0, 0.5, 0.4864], ["Ga", 0.1667, 0.8333, 0.4864], ["Ga", 0.0, 0.0, 0.4864], ["Ga", 0.1667, 0.3333, 0.4864], ["Ga", 0.3333, 0.6667, 0.4864], ["Ga", 0.3333, 0.1667, 0.4864], ["Ga", 0.5, 0.5, 0.4864], ["Ga", 0.6667, 0.8333, 0.4864], ["Ga", 0.5, 0.0, 0.4864], ["Ga", 0.6667, 0.3333, 0.4864], ["Ga", 0.8333, 0.6667, 0.4864], ["Ga", 0.8333, 0.1667, 0.4864], ["N", 0.1667, 0.6667, 0.4727], ["N", 0.3333, 1.0, 0.4727], ["N", 0.1667, 0.1667, 0.4727], ["N", 0.3333, 0.5, 0.4727], ["N", 0.5, 0.8333, 0.4727], ["N", 0.5, 0.3333, 0.4727], ["N", 0.6667, 0.6667, 0.4727], ["N", 0.8333, 1.0, 0.4727], ["N", 0.6667, 0.1667, 0.4727], ["N", 0.8333, 0.5, 0.4727], ["N", 0.0, 0.8333, 0.4727], ["N", 1.0, 0.3333, 0.4727], ["Ga", 0.1667, 0.6667, 0.4311], ["Ga", 0.3333, 1.0, 0.4311], ["Ga", 0.1667, 0.1667, 0.4311], ["Ga", 0.3333, 0.5, 0.4311], ["Ga", 0.5, 0.8333, 0.4311], ["Ga", 0.5, 0.3333, 0.4311], ["Ga", 0.6667, 0.6667, 0.4311], ["Ga", 0.8333, 1.0, 0.4311], ["Ga", 0.6667, 0.1667, 0.4311], ["Ga", 0.8333, 0.5, 0.4311], ["Ga", 0.0, 0.8333, 0.4311], ["Ga", 1.0, 0.3333, 0.4311], ["N", 0.0, 0.5, 0.4175], ["N", 0.1667, 0.8333, 0.4175], ["N", 0.0, 0.0, 0.4175], ["N", 0.1667, 0.3333, 0.4175], ["N", 0.3333, 0.6667, 0.4175], ["N", 0.3333, 0.1667, 0.4175], ["N", 0.5, 0.5, 0.4175], ["N", 0.6667, 0.8333, 0.4175], ["N", 0.5, 0.0, 0.4175], ["N", 0.6667, 0.3333, 0.4175], ["N", 0.8333, 0.6667, 0.4175], ["N", 0.8333, 0.1667, 0.4175], ["Ga", 0.0, 0.5, 0.3759], ["Ga", 0.1667, 0.8333, 0.3759], ["Ga", 0.0, 0.0, 0.3759], ["Ga", 0.1667, 0.3333, 0.3759], ["Ga", 0.3333, 0.6667, 0.3759], ["Ga", 0.3333, 0.1667, 0.3759], ["Ga", 0.5, 0.5, 0.3759], ["Ga", 0.6667, 0.8333, 0.3759], ["Ga", 0.5, 0.0, 0.3759], ["Ga", 0.6667, 0.3333, 0.3759], ["Ga", 0.8333, 0.6667, 0.3759], ["Ga", 0.8333, 0.1667, 0.3759], ["N", 0.1667, 0.6667, 0.3622], ["N", 0.3333, 1.0, 0.3622], ["N", 0.1667, 0.1667, 0.3622], ["N", 0.3333, 0.5, 0.3622], ["N", 0.5, 0.8333, 0.3622], ["N", 0.5, 0.3333, 0.3622], ["N", 0.6667, 0.6667, 0.3622], ["N", 0.8333, 1.0, 0.3622], ["N", 0.6667, 0.1667, 0.3622], ["N", 0.8333, 0.5, 0.3622], ["N", 0.0, 0.8333, 0.3622], ["N", 1.0, 0.3333, 0.3622], ["H", 0.3333, 1.0, 0.3405], ["H", 0.1667, 0.1667, 0.3405], ["H", 0.3333, 0.5, 0.3405], ["H", 0.5, 0.8333, 0.3405], ["H", 0.6667, 0.6667, 0.3405], ["H", 0.6667, 0.1667, 0.3405], ["H", 0.8333, 0.5, 0.3405], ["H", 0.0, 0.8333, 0.3405], ["H", 1.0, 0.3333, 0.3405], ["Ga", 0.996, 0.503, 0.9997], ["Ga", 0.1576, 0.8293, 0.0], ["Ga", 0.0015, 0.0018, 0.9994], ["Ga", 0.1646, 0.3335, 0.0076], ["Ga", 0.3287, 0.6683, 0.999], ["Ga", 0.3346, 0.1669, 0.9988], ["Ga", 0.4984, 0.5041, 0.9969], ["Ga", 0.6648, 0.837, 0.0023], ["Ga", 0.497, 0.0001, 0.0093], ["Ga", 0.665, 0.329, 0.9976], ["Ga", 0.8271, 0.6665, 0.0024], ["Ga", 0.838, 0.1666, 0.0008], ["N", 0.163, 0.6663, 0.0135], ["N", 0.3275, 0.9971, 0.0144], ["N", 0.1697, 0.1687, 0.0142], ["N", 0.3324, 0.5023, 0.013], ["N", 0.4936, 0.8309, 0.0151], ["N", 0.5009, 0.3366, 0.0111], ["N", 0.6592, 0.6663, 0.0143], ["N", 0.8361, 0.0015, 0.0143], ["N", 0.6687, 0.1655, 0.0142], ["N", 0.827, 0.4965, 0.0137], ["N", 0.9953, 0.8346, 0.0145], ["N", 0.9997, 0.3382, 0.0146], ["Ga", 0.1662, 0.6666, 0.055], ["Ga", 0.3301, 0.9993, 0.0563], ["Ga", 0.167, 0.1651, 0.0561], ["Ga", 0.3358, 0.5022, 0.0555], ["Ga", 0.4991, 0.8311, 0.0567], ["Ga", 0.5008, 0.3346, 0.0539], ["Ga", 0.6654, 0.6658, 0.0555], ["Ga", 0.8344, 0.0002, 0.0555], ["Ga", 0.6692, 0.1691, 0.0562], ["Ga", 0.8324, 0.4993, 0.0551], ["Ga", 0.9992, 0.8336, 0.0556], ["Ga", 0.9989, 0.3346, 0.0564], ["N", 0.0, 0.5, 0.0689], ["N", 0.1667, 0.8333, 0.0689], ["N", 0.0, 0.0, 0.0689], ["N", 0.1667, 0.3333, 0.0689], ["N", 0.3333, 0.6667, 0.0689], ["N", 0.3333, 0.1667, 0.0689], ["N", 0.5, 0.5, 0.0689], ["N", 0.6667, 0.8333, 0.0689], ["N", 0.5, 0.0, 0.0689], ["N", 0.6667, 0.3333, 0.0689], ["N", 0.8333, 0.6667, 0.0689], ["N", 0.8333, 0.1667, 0.0689], ["Ga", 0.0, 0.5, 0.1105], ["Ga", 0.1667, 0.8333, 0.1105], ["Ga", 0.0, 0.0, 0.1105], ["Ga", 0.1667, 0.3333, 0.1105], ["Ga", 0.3333, 0.6667, 0.1105], ["Ga", 0.3333, 0.1667, 0.1105], ["Ga", 0.5, 0.5, 0.1105], ["Ga", 0.6667, 0.8333, 0.1105], ["Ga", 0.5, 0.0, 0.1105], ["Ga", 0.6667, 0.3333, 0.1105], ["Ga", 0.8333, 0.6667, 0.1105], ["Ga", 0.8333, 0.1667, 0.1105], ["N", 0.1667, 0.6667, 0.1241], ["N", 0.3333, 1.0, 0.1241], ["N", 0.1667, 0.1667, 0.1241], ["N", 0.3333, 0.5, 0.1241], ["N", 0.5, 0.8333, 0.1241], ["N", 0.5, 0.3333, 0.1241], ["N", 0.6667, 0.6667, 0.1241], ["N", 0.8333, 1.0, 0.1241], ["N", 0.6667, 0.1667, 0.1241], ["N", 0.8333, 0.5, 0.1241], ["N", 0.0, 0.8333, 0.1241], ["N", 1.0, 0.3333, 0.1241], ["Ga", 0.1667, 0.6667, 0.1657], ["Ga", 0.3333, 1.0, 0.1657], ["Ga", 0.1667, 0.1667, 0.1657], ["Ga", 0.3333, 0.5, 0.1657], ["Ga", 0.5, 0.8333, 0.1657], ["Ga", 0.5, 0.3333, 0.1657], ["Ga", 0.6667, 0.6667, 0.1657], ["Ga", 0.8333, 1.0, 0.1657], ["Ga", 0.6667, 0.1667, 0.1657], ["Ga", 0.8333, 0.5, 0.1657], ["Ga", 0.0, 0.8333, 0.1657], ["Ga", 1.0, 0.3333, 0.1657], ["N", 0.0, 0.5, 0.1794], ["N", 0.1667, 0.8333, 0.1794], ["N", 0.0, 0.0, 0.1794], ["N", 0.1667, 0.3333, 0.1794], ["N", 0.3333, 0.6667, 0.1794], ["N", 0.3333, 0.1667, 0.1794], ["N", 0.5, 0.5, 0.1794], ["N", 0.6667, 0.8333, 0.1794], ["N", 0.5, 0.0, 0.1794], ["N", 0.6667, 0.3333, 0.1794], ["N", 0.8333, 0.6667, 0.1794], ["N", 0.8333, 0.1667, 0.1794], ["Ga", 0.0, 0.5, 0.221], ["Ga", 0.1667, 0.8333, 0.221], ["Ga", 0.0, 0.0, 0.221], ["Ga", 0.1667, 0.3333, 0.221], ["Ga", 0.3333, 0.6667, 0.221], ["Ga", 0.3333, 0.1667, 0.221], ["Ga", 0.5, 0.5, 0.221], ["Ga", 0.6667, 0.8333, 0.221], ["Ga", 0.5, 0.0, 0.221], ["Ga", 0.6667, 0.3333, 0.221], ["Ga", 0.8333, 0.6667, 0.221], ["Ga", 0.8333, 0.1667, 0.221], ["N", 0.1667, 0.6667, 0.2346], ["N", 0.3333, 1.0, 0.2346], ["N", 0.1667, 0.1667, 0.2346], ["N", 0.3333, 0.5, 0.2346], ["N", 0.5, 0.8333, 0.2346], ["N", 0.5, 0.3333, 0.2346], ["N", 0.6667, 0.6667, 0.2346], ["N", 0.8333, 1.0, 0.2346], ["N", 0.6667, 0.1667, 0.2346], ["N", 0.8333, 0.5, 0.2346], ["N", 0.0, 0.8333, 0.2346], ["N", 1.0, 0.3333, 0.2346], ["H", 0.3333, 1.0, 0.2563], ["H", 0.1667, 0.1667, 0.2563], ["H", 0.3333, 0.5, 0.2563], ["H", 0.5, 0.8333, 0.2563], ["H", 0.6667, 0.6667, 0.2563], ["H", 0.6667, 0.1667, 0.2563], ["H", 0.8333, 0.5, 0.2563], ["H", 0.0, 0.8333, 0.2563], ["H", 1.0, 0.3333, 0.2563], ["O", 0.5601, 0.9537, 0.8845], ["Zr", 0.8351, 0.3196, 0.9367], ["Zr", 0.1902, 0.9892, 0.9361], ["O", 0.2992, 0.2499, 0.823], ["Zr", 0.6684, 0.7181, 0.9373], ["O", 0.6471, 0.8537, 0.9646], ["O", 0.0424, 0.0402, 0.9617], ["Zr", 0.233, 0.9178, 0.7726], ["O", 0.6823, 0.8446, 0.6359], ["O", 0.002, 0.0222, 0.6348], ["O", 0.9683, 0.5013, 0.9608], ["O", 0.5321, 0.7751, 0.6969], ["La", 0.6361, 0.0605, 0.7929], ["N", 0.8389, 0.1847, 0.9061], ["Zr", 0.3367, 0.5535, 0.93], ["N", 0.3852, 0.1555, 0.6885], ["O", 0.2456, 0.8752, 0.8496], ["Zr", 0.7478, 0.0896, 0.8665], ["O", 0.3708, 0.7376, 0.7436], ["O", 0.0359, 0.5242, 0.6394], ["O", 0.0541, 0.6116, 0.8571], ["O", 0.8926, 0.1968, 0.9632], ["Zr", 0.4552, 0.442, 0.84], ["Zr", 0.9217, 0.8684, 0.8915], ["O", 0.0752, 0.9268, 0.747], ["N", 0.63, 0.0357, 0.744], ["Zr", 0.6843, 0.1987, 0.6579], ["Zr", 0.7757, 0.0475, 0.7147], ["O", 0.6734, 0.3519, 0.6332], ["O", 0.932, 0.2389, 0.7023], ["N", 0.8325, 0.3156, 0.7928], ["Zr", 0.979, 0.1341, 0.9298], ["O", 0.5552, 0.3552, 0.8572], ["O", 0.926, 0.799, 0.85], ["O", 0.0616, 0.4667, 0.7533], ["O", 0.8143, 0.6824, 0.6844], ["Zr", 0.1211, 0.349, 0.7279], ["O", 0.3212, 0.9652, 0.7336], ["O", 0.8743, 0.5781, 0.8118], ["O", 0.6386, 0.1682, 0.8429], ["O", 0.8288, 0.6659, 0.6334], ["La", 0.4619, 0.7365, 0.8583], ["N", 0.0539, 0.8011, 0.9087], ["O", 0.6161, 0.6686, 0.8362], ["O", 0.8009, 0.66, 0.9637], ["N", 0.1359, 0.7101, 0.7862], ["O", 0.2344, 0.5163, 0.697], ["Zr", 0.2132, 0.0764, 0.7145], ["La", 0.1147, 0.4163, 0.8747], ["O", 0.1769, 0.3145, 0.6401], ["Zr", 0.2574, 0.6078, 0.7755], ["O", 0.4354, 0.7034, 0.8001], ["N", 0.3473, 0.4934, 0.8678], ["Zr", 0.5763, 0.6517, 0.7849], ["Zr", 0.6796, 0.5059, 0.6604], ["O", 0.6713, 0.2782, 0.9603], ["O", 0.7957, 0.7935, 0.7894], ["O", 0.8948, 0.0598, 0.8078], ["Zr", 0.0035, 0.1678, 0.6643], ["Zr", 0.5342, 0.8564, 0.6563], ["O", 0.8673, 0.4714, 0.9087], ["Zr", 0.3451, 0.3097, 0.6651], ["La", 0.5711, 0.3144, 0.7245], ["N", 0.5054, 0.4574, 0.7948], ["Zr", 0.9902, 0.279, 0.8024], ["N", 0.1736, 0.2281, 0.6961], ["Zr", 0.9265, 0.6388, 0.9346], ["La", 0.5234, 0.9215, 0.9303], ["O", 0.3239, 0.1623, 0.6347], ["Zr", 0.795, 0.861, 0.8299], ["Zr", 0.2028, 0.6234, 0.6638], ["O", 0.3384, 0.1986, 0.7514], ["O", 0.9244, 0.2724, 0.8457], ["Zr", 0.3158, 0.9943, 0.6575], ["N", 0.0804, 0.2146, 0.7658], ["N", 0.6253, 0.0382, 0.6866], ["O", 0.1775, 0.4472, 0.808], ["O", 0.7893, 0.5155, 0.7466], ["N", 0.5042, 0.0242, 0.6373], ["N", 0.3582, 0.6792, 0.6381], ["Zr", 0.3071, 0.3149, 0.7792], ["O", 0.707, 0.3605, 0.6856], ["O", 0.8885, 0.9774, 0.6845], ["Zr", 0.9171, 0.5066, 0.7742], ["O", 0.8254, 0.9212, 0.9227], ["O", 0.3264, 0.6753, 0.9602], ["O", 0.4078, 0.0273, 0.7966], ["O", 0.1151, 0.8146, 0.962], ["O", 0.0951, 0.0619, 0.9067], ["O", 0.8573, 0.9821, 0.8666], ["Zr", 0.9504, 0.8456, 0.6575], ["Zr", 0.4428, 0.5826, 0.715], ["N", 0.5083, 0.4573, 0.6941], ["O", 0.1469, 0.3506, 0.9243], ["O", 0.3295, 0.9475, 0.9134], ["O", 0.849, 0.189, 0.6393], ["O", 0.1107, 0.9172, 0.686], ["N", 0.3168, 0.4703, 0.7512], ["O", 0.7832, 0.674, 0.9088], ["O", 0.6499, 0.9267, 0.8327], ["O", 0.487, 0.5357, 0.9581], ["O", 0.6095, 0.6593, 0.7426], ["La", 0.7895, 0.4124, 0.8478], ["O", 0.8402, 0.9504, 0.7435], ["Zr", 0.4577, 0.9084, 0.719], ["Zr", 0.054, 0.7466, 0.8255], ["Zr", 0.1956, 0.7782, 0.8874], ["O", 0.3198, 0.8293, 0.6805], ["O", 0.1049, 0.9422, 0.8023], ["O", 0.5037, 0.4707, 0.6373], ["Zr", 0.9801, 0.004, 0.7745], ["La", 0.3974, 0.1142, 0.8407], ["N", 0.5146, 0.7127, 0.9132], ["La", 0.8397, 0.7407, 0.7294], ["O", 0.1366, 0.8477, 0.6357], ["O", 0.3336, 0.1269, 0.9617], ["O", 0.2385, 0.6359, 0.9023]]}, "structure_after_r2scan": {"lattice_angstrom": [[9.567, 5.524, 0.0], [-9.567, 5.524, 0.0], [0.0, 0.0, 47.009]], "sites_fractional": [["Ga", 0.006, 0.5042, 0.5996], ["Ga", 0.1629, 0.8328, 0.596], ["Ga", 0.0029, 0.0045, 0.5946], ["Ga", 0.1704, 0.3331, 0.5991], ["Ga", 0.3385, 0.6685, 0.5974], ["Ga", 0.3341, 0.1671, 0.5952], ["Ga", 0.5006, 0.4973, 0.5975], ["Ga", 0.67, 0.8349, 0.5958], ["Ga", 0.5015, 0.004, 0.597], ["Ga", 0.6689, 0.3363, 0.5944], ["Ga", 0.8325, 0.6659, 0.594], ["Ga", 0.8371, 0.1696, 0.5976], ["N", 0.1697, 0.669, 0.5837], ["N", 0.3322, 0.999, 0.5828], ["N", 0.1692, 0.1702, 0.5824], ["N", 0.3344, 0.4983, 0.5841], ["N", 0.5029, 0.8371, 0.5828], ["N", 0.5007, 0.3327, 0.5821], ["N", 0.6639, 0.6647, 0.5826], ["N", 0.8358, 0.0045, 0.5827], ["N", 0.6714, 0.169, 0.5831], ["N", 0.8403, 0.5019, 0.5828], ["N", 0.9986, 0.8353, 0.5821], ["N", 0.0049, 0.3363, 0.5849], ["Ga", 0.167, 0.6666, 0.5423], ["Ga", 0.3333, 0.9996, 0.5416], ["Ga", 0.1673, 0.1681, 0.5414], ["Ga", 0.3332, 0.4994, 0.5424], ["Ga", 0.4999, 0.8338, 0.5419], ["Ga", 0.4999, 0.3336, 0.5412], ["Ga", 0.6654, 0.6661, 0.5415], ["Ga", 0.8332, 0.001, 0.5415], ["Ga", 0.6674, 0.1663, 0.5417], ["Ga", 0.8354, 0.5002, 0.5416], ["Ga", 0.0002, 0.8338, 0.541], ["Ga", 0.0012, 0.3342, 0.5428], ["N", 0.0, 0.5, 0.528], ["N", 0.1667, 0.8333, 0.528], ["N", 0.0, 0.0, 0.528], ["N", 0.1667, 0.3333, 0.528], ["N", 0.3333, 0.6667, 0.528], ["N", 0.3333, 0.1667, 0.528], ["N", 0.5, 0.5, 0.528], ["N", 0.6667, 0.8333, 0.528], ["N", 0.5, 0.0, 0.528], ["N", 0.6667, 0.3333, 0.528], ["N", 0.8333, 0.6667, 0.528], ["N", 0.8333, 0.1667, 0.528], ["Ga", 0.0, 0.5, 0.4864], ["Ga", 0.1667, 0.8333, 0.4864], ["Ga", 0.0, 0.0, 0.4864], ["Ga", 0.1667, 0.3333, 0.4864], ["Ga", 0.3333, 0.6667, 0.4864], ["Ga", 0.3333, 0.1667, 0.4864], ["Ga", 0.5, 0.5, 0.4864], ["Ga", 0.6667, 0.8333, 0.4864], ["Ga", 0.5, 0.0, 0.4864], ["Ga", 0.6667, 0.3333, 0.4864], ["Ga", 0.8333, 0.6667, 0.4864], ["Ga", 0.8333, 0.1667, 0.4864], ["N", 0.1667, 0.6667, 0.4727], ["N", 0.3333, 1.0, 0.4727], ["N", 0.1667, 0.1667, 0.4727], ["N", 0.3333, 0.5, 0.4727], ["N", 0.5, 0.8333, 0.4727], ["N", 0.5, 0.3333, 0.4727], ["N", 0.6667, 0.6667, 0.4727], ["N", 0.8333, 1.0, 0.4727], ["N", 0.6667, 0.1667, 0.4727], ["N", 0.8333, 0.5, 0.4727], ["N", 0.0, 0.8333, 0.4727], ["N", 1.0, 0.3333, 0.4727], ["Ga", 0.1667, 0.6667, 0.4311], ["Ga", 0.3333, 1.0, 0.4311], ["Ga", 0.1667, 0.1667, 0.4311], ["Ga", 0.3333, 0.5, 0.4311], ["Ga", 0.5, 0.8333, 0.4311], ["Ga", 0.5, 0.3333, 0.4311], ["Ga", 0.6667, 0.6667, 0.4311], ["Ga", 0.8333, 1.0, 0.4311], ["Ga", 0.6667, 0.1667, 0.4311], ["Ga", 0.8333, 0.5, 0.4311], ["Ga", 0.0, 0.8333, 0.4311], ["Ga", 1.0, 0.3333, 0.4311], ["N", 0.0, 0.5, 0.4175], ["N", 0.1667, 0.8333, 0.4175], ["N", 0.0, 0.0, 0.4175], ["N", 0.1667, 0.3333, 0.4175], ["N", 0.3333, 0.6667, 0.4175], ["N", 0.3333, 0.1667, 0.4175], ["N", 0.5, 0.5, 0.4175], ["N", 0.6667, 0.8333, 0.4175], ["N", 0.5, 0.0, 0.4175], ["N", 0.6667, 0.3333, 0.4175], ["N", 0.8333, 0.6667, 0.4175], ["N", 0.8333, 0.1667, 0.4175], ["Ga", 0.0, 0.5, 0.3759], ["Ga", 0.1667, 0.8333, 0.3759], ["Ga", 0.0, 0.0, 0.3759], ["Ga", 0.1667, 0.3333, 0.3759], ["Ga", 0.3333, 0.6667, 0.3759], ["Ga", 0.3333, 0.1667, 0.3759], ["Ga", 0.5, 0.5, 0.3759], ["Ga", 0.6667, 0.8333, 0.3759], ["Ga", 0.5, 0.0, 0.3759], ["Ga", 0.6667, 0.3333, 0.3759], ["Ga", 0.8333, 0.6667, 0.3759], ["Ga", 0.8333, 0.1667, 0.3759], ["N", 0.1667, 0.6667, 0.3622], ["N", 0.3333, 1.0, 0.3622], ["N", 0.1667, 0.1667, 0.3622], ["N", 0.3333, 0.5, 0.3622], ["N", 0.5, 0.8333, 0.3622], ["N", 0.5, 0.3333, 0.3622], ["N", 0.6667, 0.6667, 0.3622], ["N", 0.8333, 1.0, 0.3622], ["N", 0.6667, 0.1667, 0.3622], ["N", 0.8333, 0.5, 0.3622], ["N", 0.0, 0.8333, 0.3622], ["N", 1.0, 0.3333, 0.3622], ["H", 0.3333, 1.0, 0.3405], ["H", 0.1667, 0.1667, 0.3405], ["H", 0.3333, 0.5, 0.3405], ["H", 0.5, 0.8333, 0.3405], ["H", 0.6667, 0.6667, 0.3405], ["H", 0.6667, 0.1667, 0.3405], ["H", 0.8333, 0.5, 0.3405], ["H", 0.0, 0.8333, 0.3405], ["H", 1.0, 0.3333, 0.3405], ["Ga", 0.9967, 0.5009, 0.9992], ["Ga", 0.1577, 0.8272, 0.9996], ["Ga", 0.0012, 0.9994, 0.999], ["Ga", 0.1644, 0.3317, 0.0066], ["Ga", 0.3297, 0.6675, 0.999], ["Ga", 0.3346, 0.1655, 0.998], ["Ga", 0.499, 0.5016, 0.9971], ["Ga", 0.6653, 0.8349, 0.0014], ["Ga", 0.4978, 0.9997, 0.0081], ["Ga", 0.6657, 0.3278, 0.9971], ["Ga", 0.828, 0.6643, 0.0019], ["Ga", 0.8385, 0.1646, 0.0005], ["N", 0.1634, 0.6646, 0.0135], ["N", 0.328, 0.9959, 0.014], ["N", 0.1696, 0.1672, 0.0139], ["N", 0.3325, 0.5007, 0.0131], ["N", 0.4953, 0.831, 0.0148], ["N", 0.5013, 0.3341, 0.0114], ["N", 0.6605, 0.6651, 0.0142], ["N", 0.836, 0.9995, 0.0142], ["N", 0.6696, 0.1644, 0.0141], ["N", 0.8281, 0.495, 0.0136], ["N", 0.9958, 0.8328, 0.0144], ["N", 0.9999, 0.3366, 0.0145], ["Ga", 0.166, 0.6664, 0.0548], ["Ga", 0.3303, 0.9992, 0.0558], ["Ga", 0.167, 0.1651, 0.0556], ["Ga", 0.3353, 0.5016, 0.0553], ["Ga", 0.4994, 0.8315, 0.0562], ["Ga", 0.5008, 0.3342, 0.0537], ["Ga", 0.6657, 0.6659, 0.0552], ["Ga", 0.8344, 0.9998, 0.0552], ["Ga", 0.669, 0.1688, 0.0559], ["Ga", 0.8324, 0.4991, 0.0548], ["Ga", 0.9992, 0.8333, 0.0553], ["Ga", 0.9991, 0.3346, 0.056], ["N", 0.0, 0.5, 0.0689], ["N", 0.1667, 0.8333, 0.0689], ["N", 0.0, 0.0, 0.0689], ["N", 0.1667, 0.3333, 0.0689], ["N", 0.3333, 0.6667, 0.0689], ["N", 0.3333, 0.1667, 0.0689], ["N", 0.5, 0.5, 0.0689], ["N", 0.6667, 0.8333, 0.0689], ["N", 0.5, 0.0, 0.0689], ["N", 0.6667, 0.3333, 0.0689], ["N", 0.8333, 0.6667, 0.0689], ["N", 0.8333, 0.1667, 0.0689], ["Ga", 0.0, 0.5, 0.1105], ["Ga", 0.1667, 0.8333, 0.1105], ["Ga", 0.0, 0.0, 0.1105], ["Ga", 0.1667, 0.3333, 0.1105], ["Ga", 0.3333, 0.6667, 0.1105], ["Ga", 0.3333, 0.1667, 0.1105], ["Ga", 0.5, 0.5, 0.1105], ["Ga", 0.6667, 0.8333, 0.1105], ["Ga", 0.5, 0.0, 0.1105], ["Ga", 0.6667, 0.3333, 0.1105], ["Ga", 0.8333, 0.6667, 0.1105], ["Ga", 0.8333, 0.1667, 0.1105], ["N", 0.1667, 0.6667, 0.1241], ["N", 0.3333, 1.0, 0.1241], ["N", 0.1667, 0.1667, 0.1241], ["N", 0.3333, 0.5, 0.1241], ["N", 0.5, 0.8333, 0.1241], ["N", 0.5, 0.3333, 0.1241], ["N", 0.6667, 0.6667, 0.1241], ["N", 0.8333, 1.0, 0.1241], ["N", 0.6667, 0.1667, 0.1241], ["N", 0.8333, 0.5, 0.1241], ["N", 0.0, 0.8333, 0.1241], ["N", 1.0, 0.3333, 0.1241], ["Ga", 0.1667, 0.6667, 0.1657], ["Ga", 0.3333, 1.0, 0.1657], ["Ga", 0.1667, 0.1667, 0.1657], ["Ga", 0.3333, 0.5, 0.1657], ["Ga", 0.5, 0.8333, 0.1657], ["Ga", 0.5, 0.3333, 0.1657], ["Ga", 0.6667, 0.6667, 0.1657], ["Ga", 0.8333, 1.0, 0.1657], ["Ga", 0.6667, 0.1667, 0.1657], ["Ga", 0.8333, 0.5, 0.1657], ["Ga", 0.0, 0.8333, 0.1657], ["Ga", 1.0, 0.3333, 0.1657], ["N", 0.0, 0.5, 0.1794], ["N", 0.1667, 0.8333, 0.1794], ["N", 0.0, 0.0, 0.1794], ["N", 0.1667, 0.3333, 0.1794], ["N", 0.3333, 0.6667, 0.1794], ["N", 0.3333, 0.1667, 0.1794], ["N", 0.5, 0.5, 0.1794], ["N", 0.6667, 0.8333, 0.1794], ["N", 0.5, 0.0, 0.1794], ["N", 0.6667, 0.3333, 0.1794], ["N", 0.8333, 0.6667, 0.1794], ["N", 0.8333, 0.1667, 0.1794], ["Ga", 0.0, 0.5, 0.221], ["Ga", 0.1667, 0.8333, 0.221], ["Ga", 0.0, 0.0, 0.221], ["Ga", 0.1667, 0.3333, 0.221], ["Ga", 0.3333, 0.6667, 0.221], ["Ga", 0.3333, 0.1667, 0.221], ["Ga", 0.5, 0.5, 0.221], ["Ga", 0.6667, 0.8333, 0.221], ["Ga", 0.5, 0.0, 0.221], ["Ga", 0.6667, 0.3333, 0.221], ["Ga", 0.8333, 0.6667, 0.221], ["Ga", 0.8333, 0.1667, 0.221], ["N", 0.1667, 0.6667, 0.2346], ["N", 0.3333, 1.0, 0.2346], ["N", 0.1667, 0.1667, 0.2346], ["N", 0.3333, 0.5, 0.2346], ["N", 0.5, 0.8333, 0.2346], ["N", 0.5, 0.3333, 0.2346], ["N", 0.6667, 0.6667, 0.2346], ["N", 0.8333, 1.0, 0.2346], ["N", 0.6667, 0.1667, 0.2346], ["N", 0.8333, 0.5, 0.2346], ["N", 0.0, 0.8333, 0.2346], ["N", 1.0, 0.3333, 0.2346], ["H", 0.3333, 1.0, 0.2563], ["H", 0.1667, 0.1667, 0.2563], ["H", 0.3333, 0.5, 0.2563], ["H", 0.5, 0.8333, 0.2563], ["H", 0.6667, 0.6667, 0.2563], ["H", 0.6667, 0.1667, 0.2563], ["H", 0.8333, 0.5, 0.2563], ["H", 0.0, 0.8333, 0.2563], ["H", 1.0, 0.3333, 0.2563], ["O", 0.5533, 0.9381, 0.8814], ["Zr", 0.8329, 0.3094, 0.9369], ["Zr", 0.1919, 0.9836, 0.9354], ["O", 0.3041, 0.24, 0.8233], ["Zr", 0.6692, 0.707, 0.9369], ["O", 0.6506, 0.8482, 0.9637], ["O", 0.0384, 0.0308, 0.9613], ["Zr", 0.2384, 0.9094, 0.7738], ["O", 0.6785, 0.8474, 0.6344], ["O", 0.0012, 0.0132, 0.634], ["O", 0.9714, 0.494, 0.9605], ["O", 0.5533, 0.7781, 0.6963], ["La", 0.6394, 0.0563, 0.7915], ["N", 0.8272, 0.1678, 0.907], ["Zr", 0.3364, 0.5466, 0.9313], ["N", 0.3847, 0.1506, 0.6884], ["O", 0.2562, 0.8613, 0.849], ["Zr", 0.7478, 0.0798, 0.8657], ["O", 0.3694, 0.7138, 0.7386], ["O", 0.0379, 0.5218, 0.6384], ["O", 0.0626, 0.6028, 0.8587], ["O", 0.8934, 0.191, 0.9633], ["Zr", 0.455, 0.4361, 0.8387], ["Zr", 0.9215, 0.8565, 0.8909], ["O", 0.082, 0.9133, 0.7473], ["N", 0.6315, 0.0055, 0.7444], ["Zr", 0.6863, 0.1959, 0.6593], ["Zr", 0.7719, 0.0229, 0.7132], ["O", 0.6766, 0.3473, 0.6332], ["O", 0.9257, 0.2192, 0.7009], ["N", 0.8465, 0.2911, 0.7888], ["Zr", 0.9744, 0.1213, 0.9295], ["O", 0.5574, 0.3551, 0.8579], ["O", 0.9229, 0.7808, 0.85], ["O", 0.0678, 0.4696, 0.7484], ["O", 0.8212, 0.6708, 0.6845], ["Zr", 0.1191, 0.3346, 0.7264], ["O", 0.3276, 0.9585, 0.7348], ["O", 0.8824, 0.5557, 0.8132], ["O", 0.6481, 0.1716, 0.8444], ["O", 0.8252, 0.6652, 0.6329], ["La", 0.4515, 0.7331, 0.851], ["N", 0.0564, 0.7931, 0.9082], ["O", 0.6136, 0.6628, 0.8336], ["O", 0.8019, 0.6509, 0.9635], ["N", 0.1424, 0.6982, 0.7864], ["O", 0.24, 0.5012, 0.6939], ["Zr", 0.2153, 0.0695, 0.7152], ["La", 0.1159, 0.4112, 0.8761], ["O", 0.1724, 0.3075, 0.6391], ["Zr", 0.2602, 0.5952, 0.772], ["O", 0.4409, 0.705, 0.7961], ["N", 0.3388, 0.4958, 0.8622], ["Zr", 0.5827, 0.6468, 0.7838], ["Zr", 0.6786, 0.5002, 0.6604], ["O", 0.6703, 0.275, 0.9603], ["O", 0.8011, 0.7823, 0.7887], ["O", 0.9105, 0.0459, 0.8085], ["Zr", 0.0006, 0.1583, 0.6634], ["Zr", 0.5316, 0.8511, 0.6562], ["O", 0.8695, 0.462, 0.9083], ["Zr", 0.3419, 0.3029, 0.665], ["La", 0.567, 0.3225, 0.7251], ["N", 0.5021, 0.4504, 0.7938], ["Zr", 0.9974, 0.2597, 0.8037], ["N", 0.1685, 0.213, 0.6947], ["Zr", 0.9301, 0.6321, 0.9345], ["La", 0.5275, 0.9102, 0.9279], ["O", 0.3234, 0.1557, 0.6344], ["Zr", 0.7998, 0.851, 0.8295], ["Zr", 0.2027, 0.6145, 0.6633], ["O", 0.3398, 0.1937, 0.751], ["O", 0.9297, 0.2608, 0.8463], ["Zr", 0.3163, 0.9897, 0.658], ["N", 0.0777, 0.1984, 0.7639], ["N", 0.6222, 0.0331, 0.6871], ["O", 0.1902, 0.4275, 0.8023], ["O", 0.7923, 0.4979, 0.7478], ["N", 0.5058, 0.0208, 0.6373], ["N", 0.3578, 0.6746, 0.6371], ["Zr", 0.3029, 0.3081, 0.7794], ["O", 0.7062, 0.3573, 0.6859], ["O", 0.8842, 0.9624, 0.6822], ["Zr", 0.9231, 0.4877, 0.7742], ["O", 0.8223, 0.9086, 0.9218], ["O", 0.3311, 0.6756, 0.9606], ["O", 0.4139, 0.0257, 0.7975], ["O", 0.1167, 0.8092, 0.9618], ["O", 0.093, 0.0521, 0.9064], ["O", 0.8586, 0.9709, 0.8663], ["Zr", 0.9531, 0.8391, 0.6581], ["Zr", 0.4453, 0.5813, 0.714], ["N", 0.5073, 0.4519, 0.6922], ["O", 0.1444, 0.3398, 0.9246], ["O", 0.3328, 0.9482, 0.9131], ["O", 0.847, 0.1844, 0.6386], ["O", 0.1143, 0.9092, 0.6864], ["N", 0.314, 0.4537, 0.7482], ["O", 0.7849, 0.662, 0.9086], ["O", 0.6603, 0.9268, 0.8307], ["O", 0.4865, 0.5265, 0.9587], ["O", 0.612, 0.6364, 0.7416], ["La", 0.7913, 0.4144, 0.8535], ["O", 0.8476, 0.9308, 0.7411], ["Zr", 0.4602, 0.9017, 0.719], ["Zr", 0.0586, 0.7325, 0.8254], ["Zr", 0.2014, 0.7711, 0.8877], ["O", 0.3245, 0.8216, 0.6798], ["O", 0.1044, 0.9229, 0.8028], ["O", 0.5034, 0.4647, 0.6362], ["Zr", 0.981, 0.9884, 0.7732], ["La", 0.4047, 0.1094, 0.8422], ["N", 0.5135, 0.6949, 0.9131], ["La", 0.8487, 0.7223, 0.7299], ["O", 0.139, 0.8448, 0.6352], ["O", 0.3324, 0.1277, 0.961], ["O", 0.2399, 0.6303, 0.9046]]}, "definitions": "The barrier for holes is the channel's valence edge less the insulator's, and that for electrons is the insulator's conduction edge less the channel's. By our own rule, the glass's valence edge passes over one filled level for every 20 anions, which in oxides usually puts it 0.2 to 0.7 eV under the highest, and with nitrogen can put it further. Its conduction edge passes over up to as many empty levels that are spread over fewer than ten atoms.", "run_times": ["r²SCAN and HSE06 on the channel's crystal (4 atoms): 11 s on 16 vCPUs (Intel Xeon).", "melt, quench and vibrations of the glass with PET-MAD, 6 runs (98 atoms): 1,584 to 4,867 s each on 4 vCPUs (AMD EPYC).", "r²SCAN relaxation of the glass in the DFT code, 6 runs (98 atoms): 214 to 566 s each on 16 vCPUs (Intel Xeon).", "levels of the glass in the DFT code, once with HSE06 and twice with dielectric-dependent PBE0, 6 runs (98 atoms): 334 to 629 s each on 16 vCPUs (Intel Xeon).", "melt and quench of the insulator on the channel with PET-MAD, 10 runs (285 atoms): 766 to 1,573 s each on 16 vCPUs (AMD EPYC, Intel Xeon).", "r²SCAN relaxation of the stack in the DFT code, 10 runs (375 atoms): 398 to 1,068 s each on 16 vCPUs (Intel Xeon)."]}